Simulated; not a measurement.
{"formula": "Fe3NiIr4", "space_group": "I4/mmm", "property": "electric field gradients and quadrupole couplings", "method": {"name": "r²SCAN", "program": "our DFT code", "known_error": "These runs use our DFT code's usual PAW data, as the ground state did."}, "notes": ["The gradients are for atoms at rest. Vzz is the tensor's principal value of largest size. A coupling is the size of eQVzz/h, for the isotope's tabulated quadrupole moment Q (Stone, IAEA, INDC(NDS)-0833, 2021). A site's number counts its element's sites in the structure's order.", "Spin–orbit coupling is left out, which can move the gradients at and beside Ir. In our tests it moved some heavy elements' by next to nothing, and Bi's in Bi₂Se₃ by over half.", "The gradients are those of the magnetic state, whose order, uneven filling of the orbitals or slight distortion can give a site a gradient or an asymmetry that the structure's symmetry forbids. Where it makes a site's atoms differ, the largest is given. An NQR line leaves out the hyperfine field of that order, which would split it.", "The remaining notes are on the crystal's structure and ground state.", "r²SCAN puts the magnetic metals Cr, Fe and Co too low in energy beside many of their compounds, so one that has been made can seem unstable, most of all where that element is among its competing phases.", "r²SCAN can give a metal moments that are too large, or that the real one lacks, and can choose the wrong order."], "caution": "Some of these results are doubtful; see the notes after them.", "values": {"sites": {"Fe1": {"Vzz_1e21_V_per_m2": -1.7, "asymmetry": 0.11}, "Fe2": {"Vzz_1e21_V_per_m2": -1.77, "asymmetry": 0.3}, "Ni": {"Vzz_1e21_V_per_m2": 0.9, "asymmetry": 0.55, "isotope": "61Ni", "quadrupole_coupling_size_MHz": 3.52, "highest_NQR_line_MHz": 1.85}, "Ir": {"Vzz_1e21_V_per_m2": 11.3, "asymmetry": 0.4, "Vzz_axis": "along c", "isotope": "191Ir", "quadrupole_coupling_size_MHz": 223, "highest_NQR_line_MHz": 114}}}, "structure": {"cell": {"a": 3.908, "c": 13.736}, "sites": [["Fe", "2a", 0, 0, 0], ["Fe", "4e", 0, 0, 0.2503], ["Ni", "2b", 0, 0, 0.5], ["Ir", "8g", 0, 0.5, 0.1248]], "relaxed_in": "r²SCAN", "starting_structure": "a calculated one from the Alexandria database"}, "ground_state": {"method": "r²SCAN", "program": "our DFT code", "energy_above_hull_meV_per_atom": 28, "magnetic_order": "antiferromagnetic"}, "notes_on_the_results": {"notes": ["By Löwdin's projections in our DFT code, Ir's d orbitals hold 8.09 electrons, and dxy + dx²−y² − (dxz + dyz)/2 − dz² is −0.11, with z along the axis of Vzz. These counts move charge from anions to cations, so they compare only between sites with like neighbours, and to about 0.03 electron. A positive imbalance makes Vzz more positive, but uneven p orbitals, which aren't counted, often outweigh it.", "The gradient at Ir is less sure than the known error says.", "The gradient at Ni is less sure than the known error says. In our repeats of gradients over 0.3 × 10²¹ V/m² that passed our other checks, our DFT code's and VASP's sizes differed by over a quarter at 17 of 48 sites of Ni, against 4% of the sites of most other elements.", "At Fe1, Fe2 and Ni, a coarser mesh of k-points may change the gradient by up to a quarter, or by 0.04 × 10²¹ V/m² where it is small."]}, "run_times": {"this_property": ["Our DFT code, r²SCAN single point with electric field gradients (16 atoms, 864 k-points, spin-polarised): 3.0 min on 16 vCPUs (Intel Xeon).", "Our DFT code, r²SCAN single point with electric field gradients on a coarser k-mesh as a check (16 atoms, 480 k-points, spin-polarised): 96 s on 16 vCPUs (Intel Xeon).", "Our DFT code, r²SCAN single point (16 atoms, 480 k-points, spin-polarised): 1.9 min on 16 vCPUs (Intel Xeon).", "Together these used 1.7 vCPU-hours."]}}